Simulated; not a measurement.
{"formula": "HfNi9Si2", "space_group": "P4/mmm", "property": "optical response and colour of a metal", "method": {"name": "r²SCAN", "program": "dft", "known_error": "In our tests on 21 metals, its reflectance near 633 nm missed the measured one by 4 percentage points in the median, but by 19 to 28 in copper, TiN and AuAl₂, and in an earlier test by 38 in VN."}, "notes": ["The spectrum is that of independent particles, without local fields or spin–orbit coupling. The free electrons' damping isn't calculated, but taken as 0.1 eV. The transitions between bands are smeared by 0.1 eV, and their lifetimes, which would smooth peaks and dips, are left out.", "A reflectance is a flat surface's at normal incidence, and the colour is that of its mirror reflection in daylight. They and ε are means over polarisations. The film is free-standing and has that mean ε, and the sunlight is AM1.5G. The sphere is far smaller than the wavelength, and a value for a range is a mean over photon energy.", "The lowest plasmon is taken as the first energy at which ε₁ rises through zero with an ε₂ under 2, or under 5 if that zero is sharp. The strongest peak of energy loss can lie far higher. Over 8 eV ε₁ often grazes zero, so the plasmon can be many eV wide, and another zero could have counted. Its energy hasn't been tested against measurement."], "values": {"unscreened_plasma_energy_of_free_electrons_eV": 2.25, "polarisation_of_plasmon_and_onset": "none, as they are those of the mean ε", "lowest_plasmon_eV": 18.83, "interband_onset_eV": null, "reflectance_percent": {"450 nm": 54, "550 nm": 60, "633 nm": 66, "650 nm": 66}, "permittivity_at_633_nm": {"ε1": -9.8, "ε2": 30}, "interband_ε2": {"0.5 eV": 31, "0.75 eV": 42, "1 eV": 53, "1.25 eV": 50, "1.5 eV": 48, "2 eV": 27, "3 eV": 13, "5 eV": 8.9}, "plasmonic_quality_−ε1/ε2_at_633_nm": 0.33, "colour_CIELAB": {"L*": 82, "a*": 2, "b*": 7, "C*": 7}, "sunlight_absorbed_by_an_opaque_piece_percent": 39, "daylight_through_a_10_nm_film_percent": 19, "width_of_hyperbolic_range_eV": 0.0, "absorption_of_a_small_sphere_in_water_um2_per_um3": {"400 to 700 nm": 15, "700 to 1350 nm": 2.7}, "mean_interband_ε2_from_800_to_2500_nm": 46}, "structure": {"cell": {"a": 3.571, "c": 10.473}, "sites": [["Hf", "1a", 0, 0, 0], ["Ni", "1c", 0.5, 0.5, 0], ["Ni", "2e", 0, 0.5, 0.5], ["Ni", "2h", 0.5, 0.5, 0.3418], ["Ni", "4i", 0, 0.5, 0.1829], ["Si", "2g", 0, 0, 0.3396]], "relaxed_in": "r²SCAN", "starting_structure": "a calculated one from the Alexandria database"}, "ground_state": {"method": "r²SCAN", "program": "dft", "energy_above_hull_meV_per_atom": 23, "magnetic_order": "none"}, "notes_on_the_results": {"notes": ["The mean ε₁ first rises through zero at 0.26 eV, but with an ε₂ of 51 that is too damped to count as a plasmon. The lowest zero that is sharp, or has little loss, is the plasmon at 18.83 eV.", "Up to 8 eV, the mean ε₂ of the transitions between bands has a local peak of 53 at 1.0 eV. It is already over 1 at 0.3 eV, the lowest energy that is looked at, so no onset is given. A clear window, in which it stays under 1 just above the plasmon, is looked for only where the plasmon lies under 5 eV.", "At 633 nm, depending on the polarisation, it reflects 64% across c and 70% along c, a contrast of 5 points by the unrounded values.", "The absorption of a small sphere of it in water has no strong, clear peak between 0.5 and 5 eV, but rises to 56 μm² per μm³ by 5 eV. The sphere's plasmon needs ε₁ near −3.5 and a small ε₂.", "From 3.27 eV to 4.01 eV, ε₁ is negative for one polarisation and positive for another, and that is the widest of several such stretches. But to count as hyperbolic it has to be larger in size than ε₂ in both, and no such range is 0.05 eV wide. Within that stretch it comes nearest at 3.60 eV, where ε is −1.1 + 12i across c and 0.97 + 11i along c."]}, "run_times": {"this_property": ["r²SCAN single point with independent-particle optics (12 atoms, 432 k-points, 195 bands, k·p interpolation between the k-points): 3.5 min on 4 vCPUs (AMD EPYC)."]}}